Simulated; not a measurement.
{"formula": "GdCr2Si2", "space_group": "I4/mmm", "property": "orbital make-up of the electronic states", "method": {"name": "r²SCAN, with Löwdin's projections of the states", "program": "our DFT code", "known_error": "In our tests on 61 crystals, our DFT code and VASP agreed within 0.05 eV on a centre and 1 point on a share nine times in ten, but another choice of orbitals often changes a share by 10 to 60% of itself, and typically moves a centre by 0.1 eV, or by 0.3 for an early metal's d and 0.7 for a metal's p."}, "notes": ["Our DFT code projects the states on free atoms' orbitals, made orthogonal by Löwdin's method, and our own script averages over energy, so counts and shares are approximate.", "A shell's centre is the mean energy of the middle 80% of its filled states, over all its element's atoms, and its marks are the means around their 10% and 90% points. Its count includes its share of the bonds, so a formally empty shell has one too.", "r²SCAN puts Gd's filled 4f states about 3 eV too high, and its empty ones too low.", "Energies are from the Fermi level, and states are counted down to −12 eV, or −17 for Gd 5d, Cr 3d and Si 3p. A shell may have gaps between its marks, so its centre is a mean and needn't be a level. Weight in a distant band can pull a mark far out, and the centre too.", "Densities of states are of both spins, and are converged to about 5%, except beside narrow peaks and in dips. Those at the Fermi level are averaged over about 0.1 eV, so beside a steep edge they take in its tail.", "The rest of the states lies in shells that aren't named, such as most elements' outer s, or in no orbital, as between the atoms. Most metals' empty p shells aren't projected on, so their neighbours' counts and shares take in part of that weight.", "The d shell of Gd is wide enough to take in part of the neighbours' states, so its weight in the filled states and at the Fermi level can be too high.", "These states are calculated without spin–orbit coupling, which would split Gd 4f.", "The remaining notes are on the crystal's structure and ground state.", "r²SCAN can give a metal moments that are too large, or that the real one lacks, and can choose the wrong order.", "r²SCAN's large moments on Cr made several metals' volumes over 5% too large in our tests."], "caution": "The crystal's structure or ground state is in some doubt; see the notes after the results.", "structure": {"cell": {"a": 4.009, "c": 10.713}, "sites": [["Gd", "2a", 0, 0, 0], ["Cr", "4d", 0, 0.5, 0.25], ["Si", "4e", 0, 0, 0.3881]], "relaxed_in": "r²SCAN", "starting_structure": "a calculated one from the Materials Project"}, "values": {"filled_shells": {"Gd 5d": {"electrons_per_atom": 2.3, "centre_eV": -2.46, "lower_mark_eV": -7.5, "upper_mark_eV": -0.4}, "Gd 4f": {"electrons_per_atom": 7.0, "centre_eV": -4.9, "lower_mark_eV": -5.0, "upper_mark_eV": -4.8}, "Cr 3d": {"electrons_per_atom": 5.0, "centre_eV": -1.96, "lower_mark_eV": -3.9, "upper_mark_eV": -0.7}, "Si 3p": {"electrons_per_atom": 3.1, "centre_eV": -2.95, "lower_mark_eV": -5.6, "upper_mark_eV": -1.0}}, "states_at_the_fermi_level_per_eV_per_atom": 0.45, "mean_states_per_eV_per_atom_in_ranges_from_the_fermi_level": {"−1.5 to 0 eV": 0.86, "−0.3 to 0 eV": 0.49, "0 to 0.3 eV": 0.28, "0 to 1.5 eV": 0.46}, "shares_at_the_fermi_level_percent": {"Cr 3d": 50, "Gd 5d": 22, "Si 3p": 19, "Gd 4f": 2, "the rest": 8}, "states_at_the_fermi_level_per_eV_per_atom_of_its_element": {"Gd 5d": 0.49, "Gd 4f": 0.036, "Cr 3d": 0.56, "Si 3p": 0.21}}, "ground_state": {"method": "r²SCAN", "program": "our DFT code", "energy_above_hull_meV_per_atom": 0, "magnetic_order": "ferrimagnetic", "kind_of_order_is_decided_in_this_method": false}, "notes_on_the_results": {"notes": ["Within 1.5 eV of the Fermi level the density of states, per eV and atom and averaged over about 0.1 eV, is highest (1.55) at −1.40 eV. It stays above half of that from −1.58 to −0.73 eV, which reaches beyond those 1.5 eV. Within 1.5 eV of the Fermi level it is lowest (0.19) at +0.40 eV.", "The remaining notes are on the crystal's structure and ground state.", "The magnetic order is undecided, since most of the net moment is that of Gd spins, alone or in chains or layers, on which the other spins' couplings largely cancel, and no order was obtained that differs only in that these alternate."]}, "run_times": {"this_property": ["Our DFT code, r²SCAN single point with density of states (5 atoms, 10×10×10 k-mesh, 18×18×18 k-mesh for the density of states, spin-polarised): 39 s on 16 vCPUs (AMD EPYC)."]}}